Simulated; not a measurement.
{"formula": "Ti8AlSn2", "space_group": "C2/m", "property": "orbital make-up of the electronic states", "method": {"name": "r²SCAN, with Löwdin's projections of the states", "program": "our DFT code", "known_error": "In our tests on 61 crystals, our DFT code and VASP agreed within 0.05 eV on a centre and 1 point on a share nine times in ten, but another choice of orbitals often changes a share by 10 to 60% of itself, and typically moves a centre by 0.1 eV, or by 0.3 for an early metal's d and 0.7 for a metal's p."}, "notes": ["Our DFT code projects the states on free atoms' orbitals, made orthogonal by Löwdin's method, and our own script averages over energy, so counts and shares are approximate.", "A shell's centre is the mean energy of the middle 80% of its filled states, over all its element's atoms, and its marks are the means around their 10% and 90% points. Its count includes its share of the bonds, so a formally empty shell has one too.", "Energies are from the Fermi level, and states are counted down to −17 eV. A shell may have gaps between its marks, so its centre is a mean and needn't be a level. Weight in a distant band can pull a mark far out, and the centre too.", "Densities of states are of both spins, and are converged to about 5%, except beside narrow peaks and in dips. Those at the Fermi level are averaged over about 0.1 eV, so beside a steep edge they take in its tail.", "The rest of the states lies in shells that aren't named, such as most elements' outer s, or in no orbital, as between the atoms. Most metals' empty p shells aren't projected on, so their neighbours' counts and shares take in part of that weight.", "These states are calculated without spin–orbit coupling, which would split Sn 5p.", "The remaining notes are on the crystal's structure and ground state.", "r²SCAN can give a metal moments that are too large, or that the real one lacks, and can choose the wrong order."], "structure": {"cell": {"a": 14.525, "b": 4.191, "c": 6.97, "beta": 112.14}, "sites": [["Ti", "4i", 0.0843, 0, 0.442], ["Ti", "4i", 0.1777, 0, 0.9145], ["Ti", "4i", 0.3625, 0, 0.8115], ["Ti", "4i", 0.4581, 0, 0.2392], ["Al", "2a", 0, 0, 0], ["Sn", "4i", 0.2854, 0, 0.3501]], "relaxed_in": "r²SCAN", "starting_structure": "a calculated one from the Alexandria database"}, "values": {"filled_shells": {"Ti 3d": {"electrons_per_atom": 2.9, "centre_eV": -1.33, "lower_mark_eV": -3.3, "upper_mark_eV": -0.4}, "Al 3p": {"electrons_per_atom": 2.7, "centre_eV": -2.49, "lower_mark_eV": -4.3, "upper_mark_eV": -1.1}, "Sn 5s": {"electrons_per_atom": 1.4, "centre_eV": -8.19, "lower_mark_eV": -9.7, "upper_mark_eV": -4.7}, "Sn 5p": {"electrons_per_atom": 3.2, "centre_eV": -3.11, "lower_mark_eV": -5.2, "upper_mark_eV": -1.1}}, "states_at_the_fermi_level_per_eV_per_atom": 0.7, "mean_states_per_eV_per_atom_in_ranges_from_the_fermi_level": {"−1.5 to 0 eV": 1.09, "−0.3 to 0 eV": 0.56, "0 to 0.3 eV": 0.99, "0 to 1.5 eV": 1.11}, "shares_at_the_fermi_level_percent": {"Ti 3d": 87, "Sn 5p": 4, "Al 3p": 2, "the rest": 7}, "states_at_the_fermi_level_per_eV_per_atom_of_its_element": {"Ti 3d": 0.84, "Al 3p": 0.13, "Sn 5s": 0.019, "Sn 5p": 0.15}}, "ground_state": {"method": "r²SCAN", "program": "our DFT code", "energy_above_hull_meV_per_atom": 64, "magnetic_order": "antiferromagnetic"}, "notes_on_the_results": {"notes": ["Within 1.5 eV of the Fermi level the density of states, per eV and atom and averaged over about 0.1 eV, is highest (1.51) at −0.95 eV. It stays above half of that from −2.03 to −0.28 eV, which reaches beyond those 1.5 eV. Within 1.5 eV of the Fermi level it is lowest (0.48) at −0.15 eV."]}, "run_times": {"this_property": ["Our DFT code, r²SCAN single point with density of states (22 atoms, 9×9×9 k-mesh, 16×16×16 k-mesh for the density of states, spin-polarised): 16 min on 16 vCPUs (AMD EPYC)."]}}